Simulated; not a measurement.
{"formula": "Ca3Zn3Te2O12", "space_group": "Ia-3d", "property": "point defect", "of": {"defect": "interstitial H"}, "method": {"name": "HSE06 supercell at one k-point, with the atoms held where r²SCAN left them after a search in PBEsol, and corrected for its size", "program": "VASP 6.6.1, with our DFT code for the band gap and the permittivities, and pydefect 0.10.1 for the correction"}, "notes": ["Charges from +1 to −1 were calculated, in a supercell of 80 atoms whose images lie 10.9 Å apart. There, at one mean-value k-point, away from Γ, VASP relaxed ten defect structures with PBEsol, and then, with r²SCAN, the best at each charge that the defect held. A relaxation stops, often at its first step in the second functional, once it is predicted to gain under 4 meV more in the first or 8 meV in the second, and that gain is counted. One that runs out of steps may have up to 50 meV left. The size correction (after Kumagai and Oba) uses a static permittivity of 10.1.", "VASP then ran HSE06 on four of the defect's structures and on the perfect cell, with the atoms held. Those are the states that were stable in r²SCAN or might become so, and the hybrid hasn't tested any other charge. The valence-band top is the perfect cell's highest level, moved by r²SCAN's step from its k-point to the true top, and the gap of 4.2 eV is HSE06's by our DFT code. These values leave out spin–orbit coupling, which hardly changes the ground state's gap.", "Only its likeliest places were calculated, so a lower one may have been missed. Only the nearest neighbours are listed, so longer bonds may be left out.", "The remaining notes are on the crystal's structure and ground state.", "The gap in r²SCAN is typically 20 to 30% too narrow, by our tests."], "caution": "Some of these results are doubtful; see the notes after them.", "values": {"host_band_gap_eV": 4.23, "stable_charges": null, "transition_levels": [{"charges": "+1/-1", "above_valence_band_eV": null, "below_conduction_band_eV": null}]}, "structure": {"cell": {"a": 12.575}, "sites": [["Ca", "24c", 0.125, 0, 0.25], ["Zn", "24d", 0.375, 0, 0.25], ["Te", "16a", 0, 0, 0], ["O", "96h", 0.0268, 0.0499, 0.6429]], "relaxed_in": "r²SCAN", "starting_structure": "a measured one from the Crystallography Open Database"}, "ground_state": {"method": "r²SCAN", "program": "our DFT code", "energy_above_hull_meV_per_atom": 0, "magnetic_order": "none"}, "notes_on_the_results": {"notes": ["As the Fermi level rises through the gap, the defect's charge seems to go from +1 to −1. (+1/−1) isn't settled: at a charge of 0, the study in r²SCAN, with self-interaction taken out, traps its electron, and the hybrid binds it less than that study does, and by under 0.6 eV if at all, on a structure from that study. Whatever that state's energy, the charges +1 and −1 cross 3.73 eV above the valence-band top and 0.50 eV below the conduction-band bottom, so the donor level is at least that deep. The charge of −1 may not be stable at all, since the state at a charge of 0 may lie lower.", "Counting from the valence-band top, the study from r²SCAN's energies, in the same gap, has (+1/0) at 3.31 eV; (0/−1) unsettled at 4.10 eV. That study's energy at a charge of 0 isn't plain r²SCAN's, whose self-interaction tends to spread a carrier. The trapped electron's energy is taken from its orbital, as calculated in the same structure without that carrier. Not all of that study's levels are settled.", "At a charge of +1, it has 1 O at 1.06 Å. At a charge of −1, it has 1 O at 0.99 Å, and one O atom has moved 0.7 Å off its site.", "With self-interaction taken out, the study in r²SCAN traps an electron 0.92 eV from the conduction-band bottom, at a charge of 0. Methods can differ by half an eV or more on such a carrier, even on one structure.", "In r²SCAN the lowest state at a charge of −1 came from the proton's own structure, and lies 1.05 eV below the best from the other starting structures. From +1 to that state the H stays bonded to O, and one Te–O bond lengthens from 2.06 to 2.66 Å.", "These further numbers aren't settled. A state at a charge of 0 isn't counted, since a carrier is bound less than in r²SCAN with its self-interaction taken out. If it is counted, then by HSE06's own states, at +1, 0 and −1, the metastable (+1/0) lies 0.35 eV below the conduction-band bottom.", "HSE06 often makes so wide a gap too narrow, by a few tenths of an eV or, in the widest, by over 2 eV, so levels may lie further from one edge or both than is given, and one just inside the true gap may be missed."], "on_the_method": {"known_error": "This sort of defect wasn't checked systematically, but donors' levels deeper than 0.1 eV were 0.3 eV from measured ones on average, and anion vacancies' 0.5 eV."}}, "run_times": {"this_property": ["Our DFT code, r²SCAN single point (80 atoms, 3×3×3 k-mesh): 11 s on 16 vCPUs (AMD EPYC).", "Our DFT code, HSE06 single point (80 atoms, 2×2×2 k-mesh): 2.8 min on 32 vCPUs (AMD EPYC).", "Our DFT code, r²SCAN single point with band energies (80 atoms, 3×3×3 k-mesh, bands at 4 k-points): 17 s on 16 vCPUs (AMD EPYC).", "Our DFT code, r²SCAN DFPT Γ-point phonons, permittivity and Born charges with their ground state (80 atoms, 3×3×3 k-mesh, further k-points of its own for the field's response): 24 min on 16 vCPUs (Intel Xeon).", "pydefect, finite-size charge corrections, 21 runs: 2 s each on 4 vCPUs, summing to 42 s.", "Its runs, timed or not, include those on the perfect crystal, and the semilocal search for the defect's structures."]}}